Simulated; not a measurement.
{"formula": "KTlNbCl6", "space_group": "P-31c", "property": "refractive index and optical absorption", "method": {"name": "r²SCAN+rVV10 by independent particles, moved to HSE06's gap, without excitons, local fields, phonons or spin–orbit coupling", "program": "dft", "known_error": "We have no test on magnets, and in our tests on 54 other crystals with direct gaps over 1.2 eV, it missed the refractive index measured below the gap by 3% on average."}, "notes": ["Spin–orbit coupling, which is left out, may change the gap and this spectrum.", "The onsets share the error of HSE06's gap. In our one test on a magnet of a 4d or 5d metal HSE06's gap was about 2 eV wider than the measured one, and in 44 magnetic insulators of 3d metals it missed by 0.7 eV on average.", "Coordinates of k are in the reciprocal axes of the conventional cell.", "The remaining notes are on the crystal's structure and ground state.", "Without a U, the gap in r²SCAN+rVV10 of a compound with moments on an open d shell can be several times too narrow.", "r²SCAN+rVV10 can choose the wrong magnetic order, or give one to a crystal that really has none."], "caution": "Some of these results are doubtful; see the notes after them.", "values": {"refractive_index_at_long_wavelengths": 1.93, "electronic_permittivity": 3.72, "refractive_index_at_589_nm": 1.76, "refractive_index_at_589_nm_by_polarisation": {"across c": 1.74, "along c": 1.8}, "birefringence_at_long_wavelengths": 0.141, "birefringence_at_589_nm": 0.141, "abbe_number": null, "onset_of_direct_absorption_at_1_per_μm_eV": 1.57, "onset_above_band_gap_eV": 0.1, "onset_of_direct_absorption_at_10_per_μm_eV": 1.65, "direct_absorption_at_589_nm_per_μm": 0.022, "efficiency_of_an_ideal_solar_cell_0.5_μm_thick_by_direct_absorption_percent": 12.8}, "structure": {"cell": {"a": 7.503, "c": 11.17}, "sites": [["K", "2b", 0, 0, 0], ["Tl", "2c", "1/3", "2/3", 0.25], ["Nb", "2d", "2/3", "1/3", 0.25], ["Cl", "12i", 0.0719, 0.4006, 0.6246]], "relaxed_in": "r²SCAN+rVV10", "starting_structure": "a calculated one from the Alexandria database"}, "ground_state": {"method": "r²SCAN+rVV10", "program": "dft", "energy_above_hull_meV_per_atom": 65, "magnetic_order": "ferromagnetic", "kind_of_order_is_decided_in_this_method": false}, "notes_on_the_results": {"notes": ["Every transition is moved up by 1.11 eV, which makes the least direct gap 1.57 eV, as in HSE06. The band gap in HSE06 is 1.47 eV, and without phonons nothing is absorbed between the two.", "The transition across r²SCAN+rVV10's least direct gap, at a point near k = (0.45, 0, 0.5), is weak: its Kane energy 2|p|²/m is 0.02 eV, as a mean over polarisations. That is summed over the 2 transitions within about 0.03 eV of the lowest. No transition at that point up to 3.0 eV higher has a mean Kane energy of 1 eV. But absorption is strong just above that gap, so the transition across the least direct gap doesn't describe the edge.", "Up to 9 eV, the mean ε₂, smoothed by 0.1 eV, has 6 peaks, of which the lowest in energy and the most prominent are 2.1 at 1.7 eV, 2.7 at 4.3 eV, 3.2 at 5.2 eV and 5.0 at 7.6 eV.", "Light of 589 nm lies above the direct gap, so the index there is the real part of a complex one, which we haven't tested and which can change fast with the wavelength. The mean index rises by 0.3874 from 656 to 486 nm, for an Abbe number of 2.0, which doesn't count, since the crystal absorbs at or near those wavelengths.", "Sunlight (AM1.5G) offers 30.1 mA/cm² above the band gap of 1.47 eV, of which a film 500 nm thick on a mirror, with no reflection at its front, absorbs 12.1 by direct transitions. With only the radiative loss of a perfect absorber with that gap, a film's efficiency would be 12.8%. That is as uncertain as the absorption near the edge.", "The shift exceeds the gap that it corrects, so the strength of the absorption near the edge is uncertain. Where that absorption is strong, the index is uncertain too, even at long wavelengths. In a magnet one shift for all transitions is crude, and those within an ion's own shell, which colour many such crystals, are missing. Its magnetic order, with its orbitals, has less symmetry than the given structure, and so adds to any difference between polarisations. Domains, or warmth, would average that part out. With Tl, spin–orbit coupling could lower the edge by anything from almost nothing to about 1.2 eV, and no value from this spectrum is corrected for that. If p, d or f levels of Tl form a band edge, spin–orbit coupling mixes them, which can brighten a weak or forbidden transition, though not one that parity forbids.", "The order of its spins splits polarisations that the given structure makes alike, so the spread of the onsets is unsure, and the birefringence may owe something to that order.", "The remaining notes are on the crystal's structure and ground state.", "The magnetic order is undecided, since the lowest states are too close to rank with confidence.", "The gap depends on the order: in r²SCAN+rVV10 and on the same k-points, another state, with opposed spins and no net moment, has a gap that is 0.09 eV wider.", "A distortion to a lower symmetry strains the crystal by up to 0.3% and shifts atoms by up to 0.06 Å, which is averaged out in the structure that is given."]}, "run_times": {"this_property": ["HSE06 single point with band energies (18 atoms, 18 k-points, bands at 5 k-points, spin-polarised): 1.7 min on 16 vCPUs (Intel Xeon).", "r²SCAN+rVV10 single point with independent-particle optics (18 atoms, 75 k-points, 184 bands, k·p interpolation between the k-points, spin-polarised): 1.9 min on 16 vCPUs (Intel Xeon).", "r²SCAN+rVV10 single point with independent-particle optics (18 atoms, 75 k-points, 1 k-point for the optics, 34 empty bands, spin-polarised): 86 s on 16 vCPUs (Intel Xeon).", "Together these used 81 vCPU-minutes."]}}